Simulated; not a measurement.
{"formula": "HoAl2", "space_group": "Fd-3m", "property": "relaxed structure and formation energy", "method": {"name": "r²SCAN", "program": "our DFT code", "known_error": "On compounds of trivalent lanthanides with 4f in the core in our tests, it missed measured volumes by 1.5% and five formation enthalpies by 0.1 eV per atom on average. Its competing phases and elements may have used one too. Put on one zero, their energies agreed within 0.13 meV per atom in nine of ten, but about one magnetic run in fifty ended in another state."}, "notes": ["A learned potential took the relaxation's first steps, and DFT finished it. No distortion of lower symmetry was looked for, except any that an order of spins or orbitals brings, so the crystal may be unstable against one.", "The hull is built from a list of measured and predicted phases of these elements, in the same method. Most of those were relaxed by a learned potential and then loosely by DFT, which in a few left the potential's cell as it was.", "The states at the Fermi level are averaged over about 0.1 eV.", "The formation energy is relative to hcp Ho (taken without spin, though weak 5d moments would lower it by about 20 meV per atom) and fcc Al.", "Ho is calculated as trivalent, with its 4f electrons held in the core, so their moment and levels are left out. Its PAW file is pslibrary's, regenerated with an added f projector that was set by agreement with VASP.", "Holding 4f in the core leaves false steps in formation energy from one lanthanide to the next. The energy above the hull mostly cancels these steps. A frozen 4f shell overstates the lanthanides' contraction. In our r²SCAN tests against measured cells, insulators' volumes were typically 2% too large with Pr or Nd and 1 to 2% too small with Dy to Tm, against 0.5% too large with Y, La or Lu."], "caution": "Some of these results are doubtful; see the notes after them.", "values": {"formation_energy_eV_per_atom": -0.587, "energy_above_hull_meV_per_atom": 0, "band_gap_eV": 0.0, "states_at_fermi_level_per_eV_per_atom": 0.66, "unenhanced_sommerfeld_coefficient_mJ_per_K2_per_mol_of_atoms": 1.55, "density_g_per_cm3": 6.12, "volume_Å3_per_atom": 19.79, "magnetic_order_without_4f_moments": "none", "dimensions_of_bonding": 3, "is_polar": false, "nearest_neighbours_Å": {"Al–Al": 2.76, "Ho–Al": 3.23}, "neighbours": {"Ho": "12 Al at 3.23 Å and 4 Ho at 3.38 Å", "Al": "6 Al at 2.76 Å and 6 Ho at 3.23 Å [icosahedron]"}, "lowest_mixture_of_other_formulas": [{"formula": "Ho3Al5", "space_group": "Pnma", "share_of_atoms": 0.667, "formation_energy_eV_per_atom": -0.504, "structure_is_by_analogy": true}, {"formula": "HoAl3", "space_group": "R-3m", "share_of_atoms": 0.333, "formation_energy_eV_per_atom": -0.468, "structure_is_from": "the Materials Project"}], "energy_above_that_mixture_meV_per_atom": -94}, "measured": ["The measured magnetic order is ferromagnetic, at 4 K, by SQUID magnetometry, on a single crystal (Patra et al., arXiv:1107.1975, 2011). The calculation holds the 4f electrons of Ho in the core, and so leaves out their moments.", "The measured net moment is 9.15 μB per formula unit, at 2 K, on a single crystal (quoted by López-Solenzal et al., Materials, 2025). The calculation holds the 4f electrons of Ho in the core, and so leaves out their moments.", "The measured Curie temperature is 31.5 K, by SQUID magnetometry, on a single crystal (Patra et al., arXiv:1107.1975, 2011). The calculation holds the 4f electrons of Ho in the core, and so leaves out their moments.", "The measured effective moment of the f ion is 10.48 μB, from a Curie–Weiss fit, on a single crystal (Patra et al., arXiv:1107.1975, 2011).", "The measured melting point is 1803 K, from the phase diagram (assessed by the Alloy Phase Diagram Program).", "A real order can be non-collinear, or repeat over a longer distance than any of the few arrangements that are calculated.", "A measured moment includes the orbital part, which a calculation without spin–orbit coupling leaves out.", "Measured: density 6.095 g/cm³ (X-ray density)."], "structure": {"origin_choice": 2, "cell": {"a": 7.802}, "sites": [["Ho", "8a", 0.125, 0.125, 0.125], ["Al", "16d", 0.5, 0.5, 0.5]], "relaxed_in": "r²SCAN", "before_relaxation": {"source": "a calculated one from the Materials Project", "space_group": "Fd-3m", "origin_choice": 2, "cell": {"a": 7.803}, "sites": [["Ho", "8a", 0.125, 0.125, 0.125], ["Al", "16d", 0.5, 0.5, 0.5]]}}, "notes_on_the_results": {"notes": ["Learned potentials relaxed some other structures of this formula and put them higher, and DFT didn't calculate them, so one may still be lower. The nearest is in space group P6/mmm, and is estimated to lie about 40 meV per atom higher.", "The relaxed crystal is itself among the listed phases, one from the Materials Project, and the Materials Project or the COD lists a sample in its space group.", "No lower state came from starting with parallel or opposed spins."]}, "run_times": {"relaxation_and_ground_state": ["The learned potential PET-OMat, first guess at the structure, which DFT may not use (6 atoms): 13 s on 4 vCPUs (AMD EPYC).", "Our DFT code, r²SCAN single point, 9 runs (6 atoms): from 5 s (7×7×7 k-mesh, light settings) to 13 s (7×7×7 k-mesh, spin-polarised, light settings) on 4 vCPUs, summing to 63 s.", "Our DFT code, r²SCAN single point, 3 runs (12 atoms, spin-polarised, light settings): from 6 s to 8 s (both of those: 256 k-points) on 16 vCPUs (AMD EPYC), summing to 21 s.", "Our DFT code, r²SCAN relaxation (6 atoms, 7×7×7 k-mesh, 3 steps): 7 s on 4 vCPUs (AMD EPYC).", "Our DFT code, r²SCAN single point with band energies (6 atoms, 7×7×7 k-mesh, bands at 72 k-points): 8 s on 4 vCPUs (AMD EPYC).", "Together these used 12 vCPU-minutes."]}}